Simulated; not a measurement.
{"formula": "NbWMoCr", "space_group": "F-43m", "property": "relaxed structure and formation energy", "method": {"name": "r²SCAN", "program": "dft", "known_error": "On magnetic metals in our tests, it missed measured formation enthalpies by 0.08 eV per atom and volumes by 2% on average. Its competing phases and elements may have used any of our builds. Put on one zero, their energies agreed within 0.13 meV per atom in nine of ten, but about one magnetic run in fifty ended in another state."}, "notes": ["A learned potential took the relaxation's first steps, and DFT finished it. No distortion of lower symmetry was looked for, except any that an order of spins or orbitals brings, so the crystal may be unstable against one.", "The values with spin–orbit coupling rest on a further run, with no atom moved and the spins started along c. All the others leave it out.", "The hull is built from a list of measured and predicted phases of these elements, in the same method. Most of those were relaxed by a learned potential and then loosely by DFT, which in a few left the potential's cell as it was.", "In our tests the cohesive energies of 22 transition metals missed by 0.4 eV per atom on average, and a compound carries its elements' errors in proportion.", "The states at the Fermi level are averaged over about 0.1 eV.", "Our list of phases has no other structure of this formula, so none was compared.", "r²SCAN puts the magnetic metals Cr, Fe and Co too low in energy beside many of their compounds, so one that has been made can seem unstable, most of all where that element is among its competing phases. In our tests, the formation energies of CoSb, Co₂P, Zr₂Co, HfCo₂, FeGe, FeSi and Cr₃Si lay about 0.1 to 0.2 eV per atom above measured ones, but those of Pt's alloys with Cr or Fe (CrPt₃, FePt, FePt₃ and Fe₃Pt) lay about as far below."], "caution": "Some of these results are doubtful; see the notes after them.", "values": {"formation_energy_eV_per_atom": 0.05, "energy_above_hull_meV_per_atom": 130, "cohesive_energy_eV_per_atom": 5.83, "band_gap_eV": 0.0, "states_at_fermi_level_per_eV_per_atom": 0.58, "unenhanced_sommerfeld_coefficient_mJ_per_K2_per_mol_of_atoms": 1.36, "density_g_per_cm3": 11.6, "volume_Å3_per_atom": 15.19, "magnetic_order": "ferromagnetic", "kind_of_order_is_decided_in_this_method": false, "net_moment_μB_per_formula_unit": 0.07, "formation_energy_with_spin_orbit_eV_per_atom": 0.056, "band_gap_with_spin_orbit_eV": 0.0, "states_at_fermi_level_with_spin_orbit_per_eV_per_atom": 0.58, "dimensions_of_bonding": 3, "is_polar": false, "nearest_neighbours_Å": {"Nb–Cr": 2.7, "W–Mo": 2.7}, "neighbours": {"Nb": "4 Cr at 2.70 Å, 4 Mo at 2.70 Å and 6 W at 3.12 Å", "W": "4 Mo at 2.70 Å, 4 Cr at 2.70 Å and 6 Nb at 3.12 Å", "Mo": "4 W at 2.70 Å, 4 Nb at 2.70 Å and 6 Cr at 3.12 Å", "Cr": "4 Nb at 2.70 Å, 4 W at 2.70 Å and 6 Mo at 3.12 Å"}, "lowest_mixture_of_other_formulas": [{"formula": "Nb3W2Mo3", "space_group": "Immm", "share_of_atoms": 0.571, "formation_energy_eV_per_atom": -0.117, "structure_is_by_analogy": true}, {"formula": "Cr", "share_of_atoms": 0.25}, {"formula": "NbW5", "space_group": "Cmmm", "share_of_atoms": 0.107, "formation_energy_eV_per_atom": -0.05, "structure_is_from": "Alexandria"}, {"formula": "NbWMo2", "space_group": "Fm-3m", "share_of_atoms": 0.071, "formation_energy_eV_per_atom": -0.107, "structure_is_from": "OQMD"}], "energy_above_that_mixture_meV_per_atom": 130}, "structure": {"cell": {"a": 6.241}, "sites": [["Nb", "4a", 0, 0, 0], ["W", "4b", 0.5, 0.5, 0.5], ["Mo", "4c", 0.25, 0.25, 0.25], ["Cr", "4d", 0.75, 0.75, 0.75]], "relaxed_in": "r²SCAN", "before_relaxation": {"source": "a calculated one from the Alexandria database", "space_group": "F-43m", "cell": {"a": 6.277}, "sites": [["Nb", "4a", 0, 0, 0], ["W", "4b", 0.5, 0.5, 0.5], ["Mo", "4c", 0.25, 0.25, 0.25], ["Cr", "4d", 0.75, 0.75, 0.75]]}}, "notes_on_the_results": {"notes": ["The formation energy is relative to bcc Nb, bcc W, bcc Mo and antiferromagnetic bcc Cr.", "The magnetic order is undecided, since the lowest states are too close to rank with confidence. DFT often gives a metal weak moments that the real one lacks, so this one's may not be real."]}, "run_times": {"relaxation_and_ground_state": ["The learned potential PET-OMat, first guess at the structure, which DFT may not use (4 atoms): 8 s on 4 vCPUs (Intel Xeon).", "r²SCAN single point, 5 runs: from 5 s (4 atoms, 8×8×8 k-mesh, light settings) to 18 s (8 atoms, 256 k-points, spin-polarised, light settings) on 4 vCPUs (AMD EPYC), summing to 55 s.", "r²SCAN relaxation, 4 runs (4 atoms): from 16 s (9×9×9 k-mesh, spin-polarised, 4 steps) to 19 s (8×8×8 k-mesh, spin-polarised, 6 steps) on 4 vCPUs (AMD EPYC), summing to 69 s.", "r²SCAN relaxation, 6 runs (spin-polarised): from 9 s (8 atoms, 256 k-points, 6 steps) to 19 s (4 atoms, 15×15×15 k-mesh, 4 steps) on 16 vCPUs (AMD EPYC), summing to 85 s.", "r²SCAN single point (4 atoms, 8×8×8 k-mesh, spin-polarised, light settings): 12 s on 4 vCPUs (AMD EPYC).", "r²SCAN single point with band energies (4 atoms, 15×15×15 k-mesh, bands at 132 k-points, spin-polarised): 32 s on 4 vCPUs (AMD EPYC).", "r²SCAN single point with density of states, 2 runs (4 atoms, 13×13×13 k-mesh, spin-polarised): 21 to 23 s each on 4 vCPUs (AMD EPYC).", "r²SCAN+SOC single point with density of states (4 atoms, 13×13×13 k-mesh): 40 s on 16 vCPUs (AMD EPYC).", "Together these used 48 vCPU-minutes."]}}